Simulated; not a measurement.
{"formula": "Mg3Cd(CO3)4", "space_group": "R32", "property": "band gap", "method": {"name": "HSE06, without phonons or spin–orbit coupling, but for the values that name the coupling", "program": "dft", "known_error": "In our tests on crystals other than halides to which it gave 4 to 6 eV, HSE06 missed 14 measured band gaps by 0.4 eV on average, nearly always too narrow, and 28 edges of absorption by as much, either way."}, "notes": ["HSE06's band edges were sought on its k-mesh, at points where the ground state's bands lie at or near their edges, and where its own levels pointed to a narrower gap. So a place that symmetry doesn't fix is usually taken from those bands, and is only rough.", "Coordinates of k are in the reciprocal axes of the conventional cell."], "structure": {"cell": {"a": 9.491, "c": 7.704}, "sites": [["Mg", "9d", 0.5425, 0, 0], ["Cd", "3a", 0, 0, 0], ["C", "3b", 0, 0, 0.5], ["C", "9e", 0.4582, 0, 0.5], ["O", "9e", 0.593, 0, 0.5], ["O", "9e", 0.8648, 0, 0.5], ["O", "18f", 0.0093, 0.207, 0.1793]], "relaxed_in": "r²SCAN", "starting_structure": "a calculated one from the Alexandria database"}, "values": {"band_gap_eV": 5.79, "gap_type": "indirect", "valence_top_at": "near k = (0.33, 0.33, 0)", "conduction_bottom_at": "Γ", "least_direct_gap_eV": 5.87, "least_direct_gap_at": "Γ", "band_gap_with_spin_orbit_eV": 5.79}, "ground_state": {"method": "r²SCAN", "program": "dft", "energy_above_hull_meV_per_atom": 13, "band_gap_eV": 4.48, "magnetic_order": "none"}, "notes_on_the_results": {"notes": ["Spin–orbit coupling doesn't change the gap in r²SCAN on this structure, and so is taken not to change HSE06's."]}, "run_times": {"this_property": ["HSE06 single point with band energies (20 atoms, 3×3×3 k-mesh, bands at 3 k-points): 27 s on 16 vCPUs (Intel Xeon).", "r²SCAN+SOC single point with band energies (20 atoms, 54 k-points, with a search for the band edges over many further k-points): 43 s on 16 vCPUs (Intel Xeon).", "Together these used 19 vCPU-minutes.", "Of these, the runs added for a study of the band edges with spin–orbit coupling (methods run: r²SCAN+SOC) used 11 vCPU-minutes.", "A calculation may also rest on runs that weren't added for it."]}}